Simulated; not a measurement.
{"material": "amorphous Sn₇₅Zn₂₅ oxide", "family": "amorphous oxide semiconductors", "design": {"base": "Sn", "second": "Zn", "second_percent": 25, "third": null, "third_percent": 0, "fourth": null, "fourth_percent": 0}, "nominal_atomic_percent": {"O": 63.64, "Sn": 27.27, "Zn": 9.09}, "method": "One cell of this glass, which learned potentials quenched from the melt and DFT then relaxed. One cell's values scatter about the glass's. Springs kept the hot anions from pairing. So fast a quench leaves more disorder than a real glass has, and the composition may really crystallise or unmix. VASP then calculated the cells in r²SCAN+rVV10 at one k-point, without spin. A cell counts as relaxed if no force is over 0.15 eV/Å. A learned potential proposes how the ions follow a strain or a field, and directions in which it slides are pinned. That can leave one cell's modulus a fifth too high. The moduli are Voigt's averages, an upper bound. Neighbours are counted within 1.32 times the cation's usual distance to its three nearest anions, and their means are over the cations. The mean bond length averages each kind of bond's median. The formation energy is from the elements' crystals and molecules, whose runs had their own cutoff and k-meshes, with no correction. The electrons' responses are plain r²SCAN's. The spectrum is of independent electrons on a finer mesh, with the empty bands raised by HSE06's shift. Tauc's line is fitted where α is 30,000 to 200,000 per cm, and no gap is given where it ends well below the cells' lowest transitions. The index is at 633 nm, from ε∞ in a finite field, with that spectrum's dispersion.", "check_against_measurements": {"summary": "Against measurements on dense films and bulk glasses of oxides and oxynitrides, this method's mean error, and its root-mean-square error in a change, were: density 1% low and 5% (45 cases); Young's modulus 18% low and 21% (29 cases); index 1% high and 3% (34 cases); dielectric constant κ 3% low and 37% (76 cases); Tauc gap 13% low and 23% (31 cases, and 1 with no value). Over amorphous materials of all sorts, they were 1% high and 2% for 50 bond lengths, and 1% high and 13% for 53 coordination numbers. No formation energy or thermal conductivity was compared.", "properties": {"density": {"bar": "met", "least_change_taken_as_resolved": "12%"}, "Young's modulus": {"bar": "missed, with an error in a change of 21% (23% among films), against a bar of 11% and 64% for predicting no change", "least_change_taken_as_resolved": "26%"}, "refractive index": {"bar": "missed, with an error in a change of 4.1% among films, against a bar of 3.5% and 19% for predicting no change", "least_change_taken_as_resolved": "7%"}, "dielectric constant κ": {"bar": "missed, with an error in a change of 37% (45% among films), against a bar of 15% and 90% for predicting no change", "least_change_taken_as_resolved": "57%"}, "mean bond length": {"bar": "missed, with an error in a change of 2.7% among films, against a bar of 2% and 22% for predicting no change", "least_change_taken_as_resolved": "4%"}, "mean coordination number": {"bar": "missed, with an error in a change of 13% (15% among films), against a bar of 10% and 69% for predicting no change", "least_change_taken_as_resolved": "17%"}}}, "atoms_in_the_cell": {"O": 63, "Sn": 27, "Zn": 9}, "density_g_per_cm3": 6.396, "youngs_modulus_gpa": 126.709, "mean_coordination": 5.5, "mean_bond_length_angstrom": 2.047, "formation_energy_ev_per_atom": -1.724, "bulk_modulus_gpa": 125.722, "shear_modulus_gpa": 47.563, "failures": [], "structure_from_the_learned_potential": {"cubic_cell_side_angstrom": 10.785, "positions_angstrom": {"O": [[4.402, 5.041, 6.018], [0.456, 2.896, 3.471], [1.316, 8.939, 9.966], [6.355, 7.493, 7.48], [10.028, 2.73, 1.029], [8.068, 2.339, 7.962], [0.465, 6.46, 8.7], [9.806, 4.356, 5.577], [3.761, 1.766, 7.826], [10.505, 5.41, 0.244], [9.507, 0.089, 9.965], [5.008, 7.185, 10.036], [5.753, 4.424, 8.244], [6.408, 10.675, 7.306], [1.933, 0.345, 5.414], [2.802, 2.828, 2.273], [1.046, 7.739, 1.702], [1.191, 0.953, 8.47], [1.014, 5.981, 5.953], [8.282, 3.24, 2.925], [7.119, 4.01, 5.571], [3.381, 7.395, 5.428], [3.31, 9.474, 3.579], [8.208, 5.389, 7.793], [7.394, 1.457, 4.922], [4.875, 2.251, 5.237], [2.261, 6.346, 10.602], [5.075, 4.35, 3.233], [9.61, 8.371, 9.503], [6.64, 8.651, 1.285], [7.664, 5.924, 2.115], [1.839, 3.136, 10.449], [4.501, 2.204, 10.474], [6.197, 9.941, 4.085], [0.853, 0.426, 2.531], [9.32, 10.211, 7.406], [6.167, 6.525, 4.971], [2.933, 4.782, 8.267], [0.695, 8.419, 4.516], [3.421, 8.504, 1.19], [10.273, 1.718, 6.029], [8.827, 8.118, 4.176], [8.379, 0.14, 1.891], [4.512, 0.078, 1.688], [9.732, 10.49, 4.526], [6.09, 2.154, 2.114], [10.333, 5.624, 3.118], [9.219, 7.43, 6.852], [1.986, 0.62, 0.328], [9.431, 8.18, 1.256], [1.94, 3.312, 5.823], [4.976, 4.941, 0.525], [0.916, 9.082, 6.99], [2.487, 5.548, 3.395], [4.237, 10.052, 9.485], [7.82, 3.739, 0.244], [7.211, 9.269, 9.307], [4.23, 9.879, 6.299], [3.448, 7.904, 8.07], [0.035, 3.913, 8.187], [7.631, 6.354, 10.188], [5.038, 7.086, 2.606], [7.123, 0.833, 10.434]], "Sn": [[10.211, 5.597, 7.137], [0.462, 1.054, 4.373], [8.631, 2.766, 6.078], [4.297, 6.032, 4.21], [7.951, 0.41, 8.568], [0.914, 4.592, 4.452], [3.722, 3.333, 6.715], [8.282, 9.573, 0.362], [4.492, 3.236, 1.436], [2.47, 9.207, 5.368], [9.995, 8.989, 5.837], [0.148, 7.382, 10.677], [8.048, 7.464, 8.602], [0.176, 10.017, 8.688], [10.398, 7.689, 3.007], [6.219, 6.608, 0.814], [5.151, 9.081, 7.933], [5.548, 0.406, 5.543], [5.004, 9.17, 2.533], [6.354, 5.542, 6.699], [8.012, 1.978, 1.188], [1.255, 4.788, 9.559], [2.834, 1.488, 9.56], [1.125, 2.139, 1.448], [6.441, 3.071, 3.904], [3.234, 8.217, 10.043], [9.194, 4.633, 1.613]], "Zn": [[2.652, 6.682, 1.792], [2.639, 6.444, 7.006], [8.018, 10.505, 3.741], [5.276, 0.398, 0.02], [2.501, 10.259, 1.884], [7.482, 4.102, 9.202], [0.814, 2.389, 7.227], [4.471, 5.317, 9.442], [7.535, 6.814, 3.775]]}}, "structure_relaxed_by_dft": {"cubic_cell_side_angstrom": 10.762, "positions_angstrom": {"O": [[4.39, 5.022, 6.007], [0.445, 2.893, 3.454], [1.322, 8.924, 9.954], [6.336, 7.485, 7.461], [10.002, 2.716, 1.012], [8.046, 2.338, 7.941], [0.466, 6.449, 8.679], [9.772, 4.355, 5.553], [3.796, 1.752, 7.809], [10.487, 5.396, 0.249], [9.491, 0.1, 9.947], [5.015, 7.18, 9.989], [5.737, 4.397, 8.234], [6.404, 10.652, 7.281], [1.946, 0.352, 5.407], [2.777, 2.853, 2.257], [1.048, 7.734, 1.701], [1.206, 0.937, 8.438], [1.011, 5.959, 5.948], [8.271, 3.235, 2.931], [7.087, 3.991, 5.579], [3.377, 7.376, 5.427], [3.289, 9.433, 3.572], [8.186, 5.378, 7.783], [7.379, 1.445, 4.907], [4.849, 2.237, 5.21], [2.261, 6.323, 10.577], [5.064, 4.347, 3.233], [9.602, 8.358, 9.472], [6.627, 8.651, 1.273], [7.652, 5.915, 2.099], [1.82, 3.105, 10.408], [4.492, 2.211, 10.456], [6.184, 9.901, 4.086], [0.84, 0.415, 2.528], [9.291, 10.192, 7.383], [6.161, 6.513, 4.984], [2.916, 4.749, 8.253], [0.69, 8.387, 4.512], [3.44, 8.44, 1.2], [10.255, 1.715, 6.025], [8.788, 8.13, 4.158], [8.366, 0.145, 1.884], [4.498, 0.08, 1.69], [9.719, 10.482, 4.521], [6.082, 2.146, 2.108], [10.322, 5.615, 3.106], [9.195, 7.42, 6.829], [1.982, 0.596, 0.318], [9.418, 8.176, 1.249], [1.928, 3.295, 5.801], [4.944, 4.954, 0.534], [0.918, 9.064, 6.98], [2.487, 5.54, 3.399], [4.215, 10.052, 9.456], [7.792, 3.742, 0.239], [7.197, 9.261, 9.286], [4.223, 9.863, 6.288], [3.435, 7.894, 8.052], [0.01, 3.901, 8.177], [7.644, 6.377, 10.181], [5.113, 7.085, 2.641], [7.106, 0.862, 10.395]], "Sn": [[10.18, 5.587, 7.122], [0.475, 1.063, 4.371], [8.612, 2.756, 6.053], [4.298, 6.031, 4.21], [7.933, 0.415, 8.544], [0.911, 4.582, 4.442], [3.706, 3.316, 6.697], [8.26, 9.555, 0.361], [4.486, 3.237, 1.44], [2.465, 9.182, 5.368], [9.974, 8.979, 5.825], [0.152, 7.367, 10.653], [8.03, 7.455, 8.579], [0.175, 9.995, 8.675], [10.367, 7.672, 3.002], [6.207, 6.603, 0.803], [5.139, 9.064, 7.917], [5.542, 0.405, 5.528], [4.993, 9.155, 2.534], [6.336, 5.528, 6.697], [7.996, 1.979, 1.182], [1.24, 4.769, 9.544], [2.845, 1.465, 9.532], [1.121, 2.117, 1.434], [6.429, 3.07, 3.899], [3.232, 8.197, 10.026], [9.17, 4.623, 1.614]], "Zn": [[2.63, 6.635, 1.79], [2.623, 6.43, 7.008], [8.01, 10.442, 3.724], [5.273, 0.395, 0.027], [2.465, 10.193, 1.876], [7.475, 4.023, 9.154], [0.809, 2.386, 7.233], [4.452, 5.296, 9.422], [7.451, 6.871, 3.721]]}}, "run_times": ["melt and quench on the learned potential PET-MAD-S 1.6 (with VASP's single points, to correct its pressure), 6 runs (99 atoms): 2,911 to 4,680 s each on 16 vCPUs (AMD EPYC, Intel Xeon).", "r²SCAN+rVV10 relaxation in VASP, 6 runs (99 atoms): 641 to 1,734 s each on 16 vCPUs (AMD EPYC, Intel Xeon).", "r²SCAN response to a field in VASP, 4 runs (99 atoms): 1,581 to 4,136 s each on 16 vCPUs (AMD EPYC, Intel Xeon).", "r²SCAN+rVV10 force constants in VASP, 4 runs (99 atoms): 1,201 to 2,358 s each on 16 vCPUs (AMD EPYC, Intel Xeon).", "r²SCAN+rVV10 elastic constants in VASP, 6 runs (99 atoms): 2,247 to 3,896 s each on 16 vCPUs (AMD EPYC, Intel Xeon).", "HSE06 levels in VASP, 4 runs (99 atoms): 202 to 400 s each on 16 vCPUs (AMD EPYC, Intel Xeon).", "r²SCAN optical spectrum in VASP, 4 runs (99 atoms): 1,683 to 2,814 s each on 16 vCPUs (AMD EPYC).", "r²SCAN response to a field in VASP (again, by damped steps, as the Born charges had missed their sum rule) (99 atoms): 7,415 s on 16 vCPUs (AMD EPYC)."]}